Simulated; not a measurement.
{"formula": "YSc2Mg3", "space_group": "P4/mmm", "property": "electric field gradients and quadrupole couplings", "method": {"name": "r²SCAN", "program": "dft", "known_error": "In our tests on 74 crystals, none a known magnet or with a U, 83 quadrupole couplings lay typically 10% from the measured ones, but small ones can be far off, and in four salts with nearly degenerate d orbitals Fe's Mössbauer splittings were mostly 1.6 to 3 times too large."}, "notes": ["The gradients are for atoms at rest. Vzz is the tensor's principal value of largest size. A coupling is the size of eQVzz/h, for the isotope's tabulated quadrupole moment Q (Stone, IAEA, INDC(NDS)-0833, 2021). A site's number counts its element's sites in the structure's order."], "caution": "Some of these results are doubtful; see the notes after them.", "structure": {"cell": {"a": 3.67, "c": 11.039}, "sites": [["Y", "1a", 0, 0, 0], ["Sc", "2g", 0, 0, 0.3405], ["Mg", "1d", 0.5, 0.5, 0.5], ["Mg", "2h", 0.5, 0.5, 0.1836]], "relaxed_in": "r²SCAN", "starting_structure": "a calculated one from the Alexandria database"}, "values": {"sites": {"Y": {"Vzz_1e21_V_per_m2": -1.6, "asymmetry": 0.09}, "Sc": {"Vzz_1e21_V_per_m2": 0.21, "asymmetry": 0.92, "Vzz_axis": "at right angles to c", "isotope": "45Sc", "quadrupole_coupling_size_MHz": 1.14, "highest_NQR_line_MHz": 0.222}, "Mg1": {"Vzz_1e21_V_per_m2": -0.14, "asymmetry": 0.29, "isotope": "25Mg", "quadrupole_coupling_size_MHz": 0.695, "highest_NQR_line_MHz": 0.205}, "Mg2": {"Vzz_1e21_V_per_m2": -0.02}}}, "ground_state": {"method": "r²SCAN", "program": "dft", "energy_above_hull_meV_per_atom": 10, "magnetic_order": "ferrimagnetic", "kind_of_order_is_decided_in_this_method": false}, "notes_on_the_results": {"notes": ["At Sc, a coarser mesh of k-points changes the gradient by 10%.", "At Y, Mg1 and Mg2, a coarser mesh of k-points may change the gradient by up to a quarter, or by 0.04 × 10²¹ V/m² where it is small.", "At Mg2 the asymmetry comes out as 0.60, and 25Mg's coupling and highest NQR line as 0.11 and 0.031 MHz. Only Vzz is given as a value, and it shows only that the gradient is near zero, since in a metal so small a one may be mostly the k-mesh's noise.", "The gradients are those of the magnetic state, whose order, uneven filling of the orbitals or slight distortion can give a site a gradient or an asymmetry that the structure's symmetry forbids. Where it makes a site's atoms differ, the largest is given. Vzz runs from −0.21 to +0.21 at Sc. An NQR line leaves out the hyperfine field of that order, which would split it.", "Where the asymmetry is near 1, Vzz's sign and axis say little.", "The remaining notes are on the crystal's structure and ground state.", "The magnetic order is undecided, since the lowest states are too close to rank with confidence. DFT often gives a metal weak moments that the real one lacks, so this one's may not be real."]}, "run_times": {"this_property": ["r²SCAN single point with electric field gradients, 2 runs (12 atoms, spin-polarised): 54 s (336 k-points) and 79 s (576 k-points) on 16 vCPUs (AMD EPYC)."]}}